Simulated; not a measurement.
{"property": "core-level binding energies and their shifts (XPS)", "surface": "hydroxylated wurtzite ZnO(10-10), with 3.0 terminal OH, 3.0 bridging OH and 3.0 H₂O per nm²", "species": "What this step leaves on the surface.", "step": "First ligand exchange, on hydroxylated wurtzite ZnO(10-10), with 3.0 terminal OH, 3.0 bridging OH and 3.0 H₂O per nm²: TiCl₄ binds at O–H and loses Cl as HCl", "equation": "O–H* + TiCl₄ → O–TiCl₃* + HCl", "notation": "A star marks what is bound to the surface.", "molecules": ["TiCl₄, titanium tetrachloride", "HCl, hydrogen chloride"], "structure_from": "r²SCAN+rVV10 in our DFT code relaxed it, after a search with a learned potential. In that functional the step's energy is -0.97 eV, where a negative one is downhill. That doesn't show that the step occurs, and the product may have lower forms.", "series": ["Core levels after a step on several surfaces: TiCl₄ binds at X–H and loses Cl as HCl, changing the surface", "Core levels after a step on hydroxylated wurtzite ZnO(10-10), with 3.0 terminal OH, 3.0 bridging OH and 3.0 H₂O per nm²: MCl₄ binds at O–H and loses Cl as HCl, changing the central atom M", "Core levels after a step on hydroxylated wurtzite ZnO(10-10), with 3.0 terminal OH, 3.0 bridging OH and 3.0 H₂O per nm²: TiL₄ binds at O–H and loses L as HL, changing the ligand L"], "slab": "The slab was cut from the bulk crystal, with 4 bilayers, of which the lowest 2 are held. Water was partly split on it, at places that were sought with the learned potential PET-MAD and ranked in r²SCAN+rVV10. Its back has the same ending, which is held too. Here its cell has 80 O, 64 Zn, 31 H, Ti and 3 Cl in all, on 1.34 nm², which makes 0.75 of the added species per nm².", "definition": "A binding energy is the energy that takes one electron out of that atom's core shell, with the other electrons relaxed and the nuclei held, as in the main line of an X-ray photoelectron spectrum (XPS). It counts from the clean face's vacuum level, with the substrate's own lines held where they are on the clean face, as spectra are aligned in practice. A measured spectrum counts from the sample's Fermi level, and so lies several eV lower, so it's the distances between the lines here, the substrate's included, that compare with one. A shift is this line less the other, so that a positive one is a higher binding energy. Its initial-state part is the change in the depth of the shell's Kohn–Sham level without a hole, and its final-state part is the rest, which is negative where the hole is better screened. Satellites, multiplets and vibrations are left out.", "method": "Plane-wave PAW DFT in VASP 6.6.1, in r²SCAN, HSE06 and PBEsol, all on that one structure, with a cutoff of 450 eV, real-space projectors, Gaussian smearing of 0.05 eV, the Γ point, and the Coulomb kernel cut off across the vacuum. The PAW files are O, Zn, H, Ti_sv and Cl_GW. Each energy is the difference of two self-consistent total energies, with and without the hole (ΔSCF). The hole is spherical and has no spin, and the rest of the core is frozen. The runs have no spin. The electron leaves the slab. Our own classical correction turns the thin slab, with a hole in every cell, into a thick solid with one hole. It treats the hole as a charge in a layered dielectric (after Komsa and Pasquarello, Phys. Rev. Lett. 110, 095505, 2013), whose permittivity is the slab's own answer to a field in r²SCAN. With a hole the bands' fillings are held, with few or no empty bands, so VASP's warnings of too few bands and of their order are expected. The energy is minimised until a step gains under 3 meV, or for at most 16 steps (twice, if those still gain over 30), in PBEsol from the ground state's orbitals, and then in each other functional from the last one's. That aims at the state which grows out of the ground state, though where the hole pulls an empty level down, electrons can drift into it. Charges are Bader's, from critic2, and count the hole's own. They're only a rough guide to a shift, since a hole makes its atom's basin swell, and the border between two atoms of one element moves easily. So a species' gain of Bader electrons overstates what the hole draws from the slab, most of all where its atom is bonded to the surface. A bond here is a distance within about 0.4 Å of the sum of two covalent radii.", "scale": "The calculation gives only differences, so each functional is made to match one measured line of each element, which no shift depends on: Ti 2p3/2 at 453.8 eV from the Fermi level in titanium (as given by the X-Ray Data Booklet), with HSE06 made to match r²SCAN on TiCl4 gas instead; Cl 2p3/2 at 207.39 eV in HCl gas (as given by Beach, 1985); O 1s at 539.9 eV in H2O gas (as given by Ozaki et al., 2016); Zn 2p3/2 at 1021.8 eV from the Fermi level in zinc (as given by the X-Ray Data Booklet), with HSE06 made to match r²SCAN on ZnMe2 gas instead. ", "known_errors": "Our lab check was on OH, water and small molecules on oxides, half of them on TiO₂. r²SCAN missed 14 measured shifts between two lines of one element in one sample by 0.30 eV on average, or 11% of their mean size (HSE06 by 0.31 eV and PBEsol by 0.29 eV), and by 1.1 at most, and had the right sign in 14 of the 14 of 0.2 eV or more. It missed 4 distances between lines of unlike elements by 0.34 eV on average, or 0.16% (HSE06 by 0.26 eV and PBEsol by 0.53 eV), and by 0.5 at most. That met our own marks. It had no case like this one, with such a species on this sort of substrate, so these values' errors may be larger. A transition metal's own line in a compound is less sure: r²SCAN missed 6 measured shifts of Ti, Cr, Fe and Co between gases by 0.45 eV on average, or 18% (HSE06 by 0.30 eV). The scale of Ti and Zn is set in a metallic crystal, and carries over to other materials less well. On such scales r²SCAN's binding energies of gases were off from measurements by -0.1 to +0.1 eV for Sn, -1.2 to -0.3 eV for Ti, -1.1 to -0.3 eV for Cr, +0.3 to +0.4 eV for Fe and +0.2 to +0.9 eV for Co (at most 0.3%), and no other element was tested. A distance between such a line and another element's has that error too, and shifts between like compounds should be surer. On the molecules by which we chose the PAW files, r²SCAN's shifts differed on average from those of all-electron PySCF, whose whole core relaxes, by 0.09 eV for Ti (3%; 3 molecules; 0.10 eV in the final-state part alone), 0.09 eV for Cl (3%; 7 molecules; 0.03 eV in the final-state part alone), 0.03 eV for O (2%; 8 molecules; 0.05 eV in the final-state part alone) and 0.14 eV for Zn (6%; 3 molecules; 0.29 eV in the final-state part alone). In tests on a few insulators and semiconductors, a line moved by 0.03 eV on average and 0.16 at most with the holes twice as far apart, at the same coverage (21 holes, in PBEsol); by 0.03 eV on average and 0.10 at most with a thicker slab (9 holes, in PBEsol); by 0.01 eV on average and 0.08 at most with a finer k-mesh (15 holes, in PBEsol); by 0.03 eV on average and 0.13 at most with a cutoff of 600 eV and exact projectors (9 holes, in r²SCAN). Between our thin slabs of one compound, the distance of the substrate's own lines from each other varies by up to about 0.4 eV (0.7 in SrTiO₃). No shift of a surface species from a free molecule was checked against measurements, and such a one also has the error of the face's vacuum level. The lines are for this coverage, and include the field of the species in the other cells. In three PBEsol tests outside metals, a quarter of the coverage moved a line by 0.14 to 0.37 eV, or 14 to 27% of the species' change to the vacuum level. A line also depends on its structure: bonds 0.02 Å shorter moved one molecule's Hf 4f by 0.22 eV.", "doubts_on_the_structure": ["Each line's atom is described by its bonds in the structure that was used."], "substrate": {"about": "Its own lines are of a hole on one atom near the clean slab's middle, which is only 6 Å under its outermost atoms, moved by their initial-state shifts to the mean of that element's atoms there.", "binding_energy_eV": {"Zn 2p3/2": {"r²SCAN": 1025.69, "HSE06": 1025.85, "PBEsol": 1025.55}, "O 1s": {"r²SCAN": 534.95, "HSE06": 534.95, "PBEsol": 535.05}}, "electronic_permittivity_in_the_slab's_middle_in_r²SCAN": 4.2, "change_of_the_vacuum_level_from_the_clean_face's_in_r²SCAN_eV": 1.31}, "lines": [{"line": "Ti 2p3/2", "atom": "Ti1", "which_is": "Ti in Cl3Ti, bonded to 3 Cl, and to 2 O of the surface", "atoms_like_it_with_itself": 1, "bond_lengths_ang": {"Cl": [2.24, 2.32, 2.38], "surface O": [1.71, 2.09]}, "height_over_the_clean_face's_outermost_heavy_atom_ang": 1.1, "doubt": "Its energy was slow to settle, probably as electrons drifted into a level that the hole pulls down. So every functional's value may include some or all of that transfer, and a measured line may be split, or lie higher. ", "binding_energy_eV": {"r²SCAN": 461.8, "HSE06": 461.97, "PBEsol": 461.37}, "shifts": [{"from": "free TiCl4's Ti bonded to 4 Cl", "eV": {"r²SCAN": -3.16, "HSE06": -2.99, "PBEsol": -3.18}, "initial-state_part_in_r²SCAN_eV": -2.03, "final-state_part_in_r²SCAN_eV": -1.13}], "in_r²SCAN": {"bader_charge_without_and_with_the_hole_e": [2.11, 1.87], "species'_gain_of_bader_electrons_with_the_hole": 0.57, "correction_for_the_hole's_images_already_included_eV": 2.95}}, {"line": "Cl 2p3/2", "atom": "Cl2", "which_is": "Cl in Cl3Ti, bonded to Ti", "atoms_like_it_with_itself": 3, "bond_lengths_ang": {"Ti": [2.32]}, "height_over_the_clean_face's_outermost_heavy_atom_ang": 1.4, "binding_energy_eV": {"r²SCAN": 202.52, "HSE06": 202.6, "PBEsol": 202.49}, "shifts": [{"from": "free TiCl4's Cl bonded to Ti", "eV": {"r²SCAN": -3.5, "HSE06": -3.47, "PBEsol": -3.54}, "initial-state_part_in_r²SCAN_eV": -2.51, "final-state_part_in_r²SCAN_eV": -0.99}], "in_r²SCAN": {"bader_charge_without_and_with_the_hole_e": [-0.65, 0.04], "species'_gain_of_bader_electrons_with_the_hole": 0.19, "range_of_the_like_atoms'_initial-state_shifts_from_this_one_eV": [-0.01, 0.06], "correction_for_the_hole's_images_already_included_eV": 3.0}}, {"line": "O 1s", "atom": "O3", "which_is": "surface O bonded to H and Zn, and to Ti of the species", "atoms_like_it_with_itself": 1, "bond_lengths_ang": {"H": [0.97], "Zn": [1.96], "species Ti": [2.09]}, "hydrogen_bonds": ["accepted from O, 1.94 Å from the H"], "height_over_the_clean_face's_outermost_heavy_atom_ang": 0.1, "binding_energy_eV": {"r²SCAN": 536.39, "HSE06": 536.46, "PBEsol": 536.33}, "shifts": [{"from": "the substrate's own line", "eV": {"r²SCAN": 1.44, "HSE06": 1.51, "PBEsol": 1.28}, "initial-state_part_in_r²SCAN_eV": 0.27, "final-state_part_in_r²SCAN_eV": 1.17}], "in_r²SCAN": {"bader_charge_without_and_with_the_hole_e": [-1.28, -0.8], "correction_for_the_hole's_images_already_included_eV": 2.86}}, {"line": "O 1s", "atom": "O4", "which_is": "surface O bonded to H and 3 Zn", "atoms_like_it_with_itself": 1, "bond_lengths_ang": {"H": [0.98], "Zn": [1.99, 2.01, 2.02]}, "hydrogen_bonds": ["donated to O, 1.86 Å from the H"], "height_over_the_clean_face's_outermost_heavy_atom_ang": -1.7, "binding_energy_eV": {"r²SCAN": 536.86, "HSE06": 536.9, "PBEsol": 536.79}, "shifts": [{"from": "the substrate's own line", "eV": {"r²SCAN": 1.91, "HSE06": 1.95, "PBEsol": 1.74}, "initial-state_part_in_r²SCAN_eV": 1.08, "final-state_part_in_r²SCAN_eV": 0.83}], "in_r²SCAN": {"bader_charge_without_and_with_the_hole_e": [-1.32, -0.85], "correction_for_the_hole's_images_already_included_eV": 2.69}}, {"line": "O 1s", "atom": "O5", "which_is": "surface O bonded to Zn, and to Ti of the species", "atoms_like_it_with_itself": 1, "bond_lengths_ang": {"Zn": [1.94], "species Ti": [1.71]}, "hydrogen_bonds": ["accepted from O, 1.86 Å from the H"], "height_over_the_clean_face's_outermost_heavy_atom_ang": -0.1, "binding_energy_eV": {"r²SCAN": 534.97, "HSE06": 534.99, "PBEsol": 535.01}, "shifts": [{"from": "the substrate's own line", "eV": {"r²SCAN": 0.01, "HSE06": 0.04, "PBEsol": -0.04}, "initial-state_part_in_r²SCAN_eV": -0.16, "final-state_part_in_r²SCAN_eV": 0.17}], "in_r²SCAN": {"bader_charge_without_and_with_the_hole_e": [-1.08, -0.69], "correction_for_the_hole's_images_already_included_eV": 2.93}}], "agreement_of_the_functionals": {"shifts_whose_sign_they_agree_on": 4, "shifts_whose_sign_they_disagree_on": 0, "other_shifts_within_0.1_eV_of_zero_in_one_or_more": 1, "their_mean_span": "0.15 eV, or 8% of the shifts' mean size"}, "clean_face's_top_atoms'_binding_energies_in_r²SCAN_eV": ["O bonded to H and Zn, 0.0 Å deep: 536.17", "O bonded to 2 H and Zn, 0.0 Å deep: 537.30", "O bonded to H and 3 Zn, 1.6 Å deep: 536.60", "O bonded to 3 Zn, 1.6 Å deep: 534.72", "O bonded to 4 Zn, 2.6 Å deep: 534.95"], "structure": {"about": "In Å, with z along the outward normal. The atoms with lines are numbered, and the rest of the species and the slab's nearest atoms follow.", "cell_ang": [[12.903, 0.0, 0.0], [0.0, 10.392, 0.0], [0.0, 0.0, 27.0]], "atoms": ["Ti1 0.00 0.00 0.00", "Cl2 -0.49 2.26 0.21", "O3 -1.79 0.01 -1.08", "O4 1.36 -2.15 -2.81", "O5 1.19 0.02 -1.22", "Cl -0.43 -2.34 0.01", "Cl 1.08 -0.11 1.96", "H -2.56 0.16 -0.52", "H 1.30 -1.68 -1.95", "Zn 1.34 1.22 -2.74", "H -1.84 -1.74 -1.92", "Zn -1.87 1.11 -2.69", "Zn 1.31 -4.14 -2.73", "Zn 2.98 -1.39 -3.73", "Zn -0.28 -1.41 -3.74", "O -1.89 -2.15 -2.82", "H -1.82 3.62 -1.95", "O -0.29 0.53 -3.72", "H 0.09 5.17 -0.90", "O 2.95 -4.65 -3.67", "O 2.97 0.55 -3.69", "H 1.22 -6.15 -1.46", "O -3.49 0.53 -3.67", "O -0.29 -4.67 -3.75", "O 2.95 -2.07 -5.54", "O -0.27 -2.07 -5.56", "O 4.57 -2.11 -2.75", "H -2.06 5.29 -0.36", "H 4.32 0.10 -0.39", "O -1.58 5.10 -1.18", "O -1.88 3.09 -2.80"]}, "run_times": ["the ground state of a slab in VASP, in PBEsol and then r²SCAN and then HSE06, with its answer to a field (179 atoms): 5,309 s on 16 vCPUs (AMD EPYC).", "a core hole of a slab in VASP, in PBEsol and then r²SCAN and then HSE06, 5 runs (179 atoms): 3,404 to 4,305 s each on 16 vCPUs (AMD EPYC)."]}